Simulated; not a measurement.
{"formula": "RbNa2B6O10Br", "space_group": "Pnma", "property": "effective masses", "method": {"name": "r²SCAN without spin–orbit coupling or phonons, as the bare bands' conductivity masses, averaged over each edge's carriers at 300 K", "program": "The DFT code and BoltzTraP2 26.3.1", "known_error": "We have no test on bands as narrow as its holes', whose masses depend strongly on the functional, and whose real carriers often hop as small polarons, while in our tests the electrons' masses of 12 semiconductors were 8% off HSE06's."}, "notes": ["A carrier's mass is the harmonic mean over directions.", "The distance to the next band is the least at one k-point, among the states within 0.1 eV of the edge.", "A density-of-states mass gives the effective density of states at 300 K, and can lie under the conductivity mass where a band isn't parabolic.", "Values are capped at 50 mₑ. A heavier mass is only rough, and the interpolation's noise can make it far too light.", "The remaining notes are on the crystal's structure and ground state.", "The gap in r²SCAN is typically 20 to 30% too narrow, by our tests."], "values": {"electron_mass_mₑ": 0.54, "electron_masses_by_direction_mₑ": {"along c": 0.5, "along b": 0.54, "along a": 0.58}, "electron_density_of_states_mass_mₑ": 0.54, "effective_density_of_conduction_states_at_300_K_per_cm3": 9.8e+18, "conduction_bottom_at": "Γ", "distance_to_the_next_conduction_band_eV": 0.6, "hole_mass_mₑ": 28, "hole_masses_by_direction_mₑ": {"along b": 16, "along a": 37, "along c": "over 50"}, "hole_density_of_states_mass_mₑ": 18, "effective_density_of_valence_states_at_300_K_per_cm3": 1.9e+21, "valence_top_at": "Γ", "distance_to_the_next_valence_band_eV": 0.0}, "structure": {"cell": {"a": 12.754, "b": 9.521, "c": 8.488}, "sites": [["Rb", "4a", 0, 0, 0], ["Na", "4b", 0, 0, 0.5], ["Na", "4c", 0.2018, 0.25, 0.248], ["B", "4c", 0.17, 0.25, 0.6089], ["B", "4c", 0.4744, 0.25, 0.8021], ["B", "8d", 0.1926, 0.6134, 0.2808], ["B", "8d", 0.235, 0.0116, 0.5333], ["O", "4c", 0.0804, 0.25, 0.7106], ["O", "4c", 0.2692, 0.25, 0.7067], ["O", "8d", 0.0785, 0.6252, 0.3017], ["O", "8d", 0.1719, 0.126, 0.5051], ["O", "8d", 0.2089, 0.4992, 0.1699], ["O", "8d", 0.2468, 0.5932, 0.4274], ["Br", "4c", 0.444, 0.25, 0.2275]], "relaxed_in": "r²SCAN", "starting_structure": "a measured one from the Crystallography Open Database"}, "ground_state": {"method": "r²SCAN", "program": "dft", "energy_above_hull_meV_per_atom": 0, "magnetic_order": "none"}, "notes_on_the_results": {"notes": ["Holes, whose edge lies at Γ: 15.7 mₑ along b, 37.1 along a and 56 along c, with a harmonic mean of 27.6. Their density-of-states mass, with all bands and valleys, is 17.9 mₑ. At the edge's own wavevector, the next band lies 0.02 eV lower. Among the states within 0.1 eV of the edge, that vertical distance falls to zero."]}, "run_times": {"this_property": ["r²SCAN single point with band energies, 6 runs (80 atoms, 12 k-points): from 16 s (bands at 20 k-points) to 6.5 min (bands at 320 k-points) on 16 vCPUs, summing to 11 min.", "BoltzTraP2, band interpolation and Boltzmann transport (80 atoms, 22 bands, 235 irreducible k-points): 7 s on 4 vCPUs (Intel Xeon).", "Together these used 3.1 vCPU-hours."]}}